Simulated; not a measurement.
{"formula": "NaBiWMoO8", "space_group": "I-4", "property": "Bader charges", "method": {"name": "r²SCAN, with Bader's analysis of the density", "program": "our DFT code", "known_error": "In our tests on over 100 crystals, our DFT code's and VASP's mean charges of an element differed by 0.01 e in the median, and by about 0.3 e at most, in perchlorates, where our DFT code's match a calculation with all the electrons."}, "notes": ["Sites are numbered by element in the order of the structure's list, and are given only where an element's atoms differ by 0.05 e or more.", "A Bader charge is not an oxidation state: in a salt it's usually smaller, and in an alloy it also counts how the atoms share the space.", "Our own script averages the atoms' charges, and gives any maximum of the density on a bond between two like atoms of a non-metal or metalloid to those atoms.", "The values leave out spin–orbit coupling.", "The remaining notes are on the crystal's structure and ground state.", "With spin–orbit coupling a gap in r²SCAN is usually too narrow, so it needn't be nearer the real one than the gap without."], "structure": {"cell": {"a": 5.268, "c": 11.432}, "sites": [["Na", "2a", 0, 0, 0], ["Bi", "2c", 0, 0.5, 0.25], ["W", "2b", 0, 0, 0.5], ["Mo", "2d", 0, 0.5, 0.75], ["O", "8g", 0.148, 0.2399, 0.4128], ["O", "8g", 0.1559, 0.7392, 0.833]], "relaxed_in": "r²SCAN", "starting_structure": "a calculated one from the Open Quantum Materials Database"}, "values": {"mean_charges_e": {"Na": 0.9, "Bi": 2.16, "W": 2.99, "Mo": 2.75, "O": -1.1}, "charges_of_unlike_sites_e": {"O1": -1.13, "O2": -1.07}, "mean_basin_volumes_Å3": {"Na": 8.2, "Bi": 16.4, "W": 10.1, "Mo": 9.7, "O": 14.3}}, "ground_state": {"method": "r²SCAN", "program": "our DFT code", "energy_above_hull_meV_per_atom": 0, "magnetic_order": "none"}, "notes_on_the_results": {"notes": ["The remaining notes are on the crystal's structure and ground state.", "Without spin–orbit coupling, a wide gap in r²SCAN of an oxide of Bi is typically within about 10% of the measured edge of absorption."]}, "run_times": {"this_property": ["Our DFT code, r²SCAN single point with Bader charges (12 atoms, 245 k-points): 28 s on 4 vCPUs (Intel Xeon)."]}}